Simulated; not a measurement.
{"formula": "K3DyY2O6", "space_group": "C2/m", "property": "Bader charges", "method": {"name": "r²SCAN, with Bader's analysis of the density", "program": "our DFT code", "known_error": "In our tests on ten compounds of lanthanides with 4f in the core, our DFT code's charge on the lanthanide was 0.03 to 0.08 e higher than VASP's, and no other element's differed by more."}, "notes": ["A Bader charge is not an oxidation state: in a salt it's usually smaller, and in an alloy it also counts how the atoms share the space.", "Our own script averages the atoms' charges, and gives any maximum of the density on a bond between two like atoms of a non-metal or metalloid to those atoms.", "The remaining notes are on the crystal's structure and ground state.", "Dy is calculated as trivalent, with its 4f electrons held in the core, so their moment and levels are left out. Its PAW file is pslibrary's, regenerated with an added f projector that was set by agreement with VASP.", "The gap in r²SCAN is usually too narrow, but the 4f levels that are left out, above all Pr's and Tb's, can really lie inside a wide gap, and make the real one narrower still."], "values": {"mean_charges_e": {"K": 0.81, "Dy": 2.11, "Y": 2.16, "O": -1.48}, "mean_basin_volumes_Å3": {"K": 18.5, "Dy": 13.8, "Y": 12.7, "O": 16.2}}, "structure": {"cell": {"a": 5.984, "b": 10.365, "c": 6.508, "beta": 107.85}, "sites": [["K", "2a", 0, 0, 0], ["K", "4g", 0, 0.3334, 0], ["Dy", "2d", 0, 0.5, 0.5], ["Y", "4h", 0, 0.1667, 0.5], ["O", "4i", 0.2289, 0, 0.6863], ["O", "8j", 0.2287, 0.3334, 0.6863]], "relaxed_in": "r²SCAN", "starting_structure": "a calculated one from the Alexandria database"}, "ground_state": {"method": "r²SCAN", "program": "our DFT code", "energy_above_hull_meV_per_atom": 0, "magnetic_order_without_4f_moments": "none"}, "run_times": {"this_property": ["Our DFT code, r²SCAN single point with Bader charges (12 atoms, 192 k-points): 34 s on 4 vCPUs (Intel Xeon)."]}}